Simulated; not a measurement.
{"formula": "C11H20Cl3NO3", "space_group": "P2_1", "property": "electric field gradients and quadrupole couplings", "method": {"name": "r²SCAN+rVV10", "program": "dft", "known_error": "In our tests on 74 crystals, 83 quadrupole couplings of various elements lay typically 10% from the measured ones, and within 25% four times in five, though small ones can be far off."}, "notes": ["The gradients are for atoms at rest. Vzz is the tensor's principal value of largest size. A coupling is the size of eQVzz/h, for the isotope's tabulated quadrupole moment Q (Stone, IAEA, INDC(NDS)-0833, 2021). A site's number counts its element's sites in the structure's order.", "Our tests had no ²H, and no ¹⁴N in a molecule. Where water or a CH₃, NH₃ or NH₄ group turns, a measured coupling is an average, and can be far smaller.", "The remaining notes are on the crystal's structure and ground state.", "In a crystal of molecules, the gap in r²SCAN+rVV10 was typically 35 to 45% narrower than by G₀W₀ in our tests."], "caution": "Some of these results are doubtful; see the notes after them.", "values": {"sites": {"C1": {"Vzz_1e21_V_per_m2": 0.83, "asymmetry": 0.15}, "C2": {"Vzz_1e21_V_per_m2": 3.58, "asymmetry": 0.01}, "C3": {"Vzz_1e21_V_per_m2": 3.7, "asymmetry": 0.07}, "C4": {"Vzz_1e21_V_per_m2": 0.97, "asymmetry": 0.29}, "C5": {"Vzz_1e21_V_per_m2": 3.24, "asymmetry": 0.15}, "C6": {"Vzz_1e21_V_per_m2": -0.6, "asymmetry": 0.85}, "C7": {"Vzz_1e21_V_per_m2": 0.64, "asymmetry": 0.72}, "C8": {"Vzz_1e21_V_per_m2": 0.86, "asymmetry": 0.33}, "C9": {"Vzz_1e21_V_per_m2": 1.03, "asymmetry": 0.04}, "C10": {"Vzz_1e21_V_per_m2": -3.34, "asymmetry": 0.04}, "C11": {"Vzz_1e21_V_per_m2": 3.09, "asymmetry": 0.33}, "H1": {"Vzz_1e21_V_per_m2": 2.79, "asymmetry": 0.04, "isotope": "2H", "quadrupole_coupling_size_MHz": 0.193, "highest_NQR_line_MHz": 0.147}, "H2": {"Vzz_1e21_V_per_m2": 2.6, "asymmetry": 0.06, "isotope": "2H", "quadrupole_coupling_size_MHz": 0.179, "highest_NQR_line_MHz": 0.137}, "H3": {"Vzz_1e21_V_per_m2": 2.66, "asymmetry": 0.04, "isotope": "2H", "quadrupole_coupling_size_MHz": 0.184, "highest_NQR_line_MHz": 0.14}, "H4": {"Vzz_1e21_V_per_m2": 2.79, "asymmetry": 0.04, "isotope": "2H", "quadrupole_coupling_size_MHz": 0.193, "highest_NQR_line_MHz": 0.147}, "H5": {"Vzz_1e21_V_per_m2": 2.75, "asymmetry": 0.04, "isotope": "2H", "quadrupole_coupling_size_MHz": 0.19, "highest_NQR_line_MHz": 0.144}, "H6": {"Vzz_1e21_V_per_m2": 2.74, "asymmetry": 0.02, "isotope": "2H", "quadrupole_coupling_size_MHz": 0.189, "highest_NQR_line_MHz": 0.143}, "H7": {"Vzz_1e21_V_per_m2": 2.45, "asymmetry": 0.06, "isotope": "2H", "quadrupole_coupling_size_MHz": 0.169, "highest_NQR_line_MHz": 0.13}, "H8": {"Vzz_1e21_V_per_m2": 2.34, "asymmetry": 0.05, "isotope": "2H", "quadrupole_coupling_size_MHz": 0.162, "highest_NQR_line_MHz": 0.124}, "H9": {"Vzz_1e21_V_per_m2": 2.76, "asymmetry": 0.03, "isotope": "2H", "quadrupole_coupling_size_MHz": 0.191, "highest_NQR_line_MHz": 0.144}, "H10": {"Vzz_1e21_V_per_m2": 2.74, "asymmetry": 0.03, "isotope": "2H", "quadrupole_coupling_size_MHz": 0.189, "highest_NQR_line_MHz": 0.144}, "H11": {"Vzz_1e21_V_per_m2": 2.75, "asymmetry": 0.03, "isotope": "2H", "quadrupole_coupling_size_MHz": 0.19, "highest_NQR_line_MHz": 0.144}, "H12": {"Vzz_1e21_V_per_m2": 2.8, "asymmetry": 0.04, "isotope": "2H", "quadrupole_coupling_size_MHz": 0.194, "highest_NQR_line_MHz": 0.147}, "H13": {"Vzz_1e21_V_per_m2": 2.7, "asymmetry": 0.03, "isotope": "2H", "quadrupole_coupling_size_MHz": 0.187, "highest_NQR_line_MHz": 0.141}, "H14": {"Vzz_1e21_V_per_m2": 2.85, "asymmetry": 0.03, "isotope": "2H", "quadrupole_coupling_size_MHz": 0.197, "highest_NQR_line_MHz": 0.15}, "H15": {"Vzz_1e21_V_per_m2": 2.83, "asymmetry": 0.04, "isotope": "2H", "quadrupole_coupling_size_MHz": 0.195, "highest_NQR_line_MHz": 0.149}, "H16": {"Vzz_1e21_V_per_m2": 2.85, "asymmetry": 0.02, "isotope": "2H", "quadrupole_coupling_size_MHz": 0.197, "highest_NQR_line_MHz": 0.149}, "H17": {"Vzz_1e21_V_per_m2": 2.68, "asymmetry": 0.02, "isotope": "2H", "quadrupole_coupling_size_MHz": 0.185, "highest_NQR_line_MHz": 0.14}, "H18": {"Vzz_1e21_V_per_m2": 3.74, "asymmetry": 0.15, "isotope": "2H", "quadrupole_coupling_size_MHz": 0.258, "highest_NQR_line_MHz": 0.204}, "H19": {"Vzz_1e21_V_per_m2": 2.74, "asymmetry": 0.04, "isotope": "2H", "quadrupole_coupling_size_MHz": 0.189, "highest_NQR_line_MHz": 0.144}, "H20": {"Vzz_1e21_V_per_m2": 2.67, "asymmetry": 0.05, "isotope": "2H", "quadrupole_coupling_size_MHz": 0.185, "highest_NQR_line_MHz": 0.141}, "O1": {"Vzz_1e21_V_per_m2": -16.7, "asymmetry": 0.93, "isotope": "17O", "quadrupole_coupling_size_MHz": 10.3, "highest_NQR_line_MHz": 2.76}, "O2": {"Vzz_1e21_V_per_m2": -12.5, "asymmetry": 0.58, "isotope": "17O", "quadrupole_coupling_size_MHz": 7.77, "highest_NQR_line_MHz": 2.2}, "O3": {"Vzz_1e21_V_per_m2": -13.1, "asymmetry": 0.44, "isotope": "17O", "quadrupole_coupling_size_MHz": 8.1, "highest_NQR_line_MHz": 2.35}, "N": {"Vzz_1e21_V_per_m2": 2.24, "asymmetry": 0.9, "isotope": "14N", "quadrupole_coupling_size_MHz": 1.11, "highest_NQR_line_MHz": 1.08}, "Cl1": {"Vzz_1e21_V_per_m2": 38.4, "asymmetry": 0.04, "Vzz_axis": "towards a neighbouring C", "isotope": "35Cl", "quadrupole_coupling_size_MHz": 75.8, "highest_NQR_line_MHz": 37.9}, "Cl2": {"Vzz_1e21_V_per_m2": 38.7, "asymmetry": 0.03, "Vzz_axis": "towards a neighbouring C", "isotope": "35Cl", "quadrupole_coupling_size_MHz": 76.5, "highest_NQR_line_MHz": 38.3}, "Cl3": {"Vzz_1e21_V_per_m2": 38.6, "asymmetry": 0.01, "Vzz_axis": "towards a neighbouring C", "isotope": "35Cl", "quadrupole_coupling_size_MHz": 76.3, "highest_NQR_line_MHz": 38.2}}}, "structure": {"cell": {"a": 6.316, "b": 14.17, "c": 8.105, "beta": 95.5}, "sites": [["C", "2a", 0.006, 0, 0.4322], ["C", "2a", 0.0156, 0.5369, 0.0408], ["C", "2a", 0.038, 0.4637, 0.7452], ["C", "2a", 0.051, 0.132, 0.8921], ["C", "2a", 0.1277, 0.8709, 0.0309], ["C", "2a", 0.1316, 0.8931, 0.2145], ["C", "2a", 0.1506, 0.9614, 0.9322], ["C", "2a", 0.2371, 0.5128, 0.1212], ["C", "2a", 0.2612, 0.422, 0.7675], ["C", "2a", 0.4287, 0.2416, 0.4062], ["C", "2a", 0.4819, 0.6713, 0.7215], ["H", "2a", -0.0023, 0.9406, 0.5169], ["H", "2a", 0.0219, 0.3354, 0.0127], ["H", "2a", 0.0701, 0.6855, 0.0919], ["H", "2a", 0.0667, 0.1252, 0.7596], ["H", "2a", 0.1131, 0.5522, 0.5402], ["H", "2a", 0.1105, 0.8283, 0.2842], ["H", "2a", 0.1251, 0.0813, 0.1863], ["H", "2a", 0.1373, 0.5978, 0.831], ["H", "2a", 0.1415, 0.9455, 0.7997], ["H", "2a", 0.1636, 0.0321, 0.4527], ["H", "2a", 0.204, 0.1551, 0.9529], ["H", "2a", 0.2364, 0.5198, 0.2551], ["H", "2a", 0.2895, 0.9207, 0.256], ["H", "2a", 0.2885, 0.4415, 0.0961], ["H", "2a", 0.2788, 0.3754, 0.6626], ["H", "2a", 0.294, 0.3797, 0.8789], ["H", "2a", 0.3093, 0.9899, 0.9687], ["H", "2a", 0.2828, 0.7785, 0.9065], ["H", "2a", 0.3545, 0.5624, 0.0806], ["H", "2a", 0.3817, 0.4772, 0.7673], ["O", "2a", 0.3015, 0.8092, 0.0143], ["O", "2a", 0.2943, 0.6867, 0.7504], ["O", "2a", 0.3987, 0.1064, 0.2269], ["N", "2a", 0.0188, 0.5499, 0.8551], ["Cl", "2a", 0.1468, 0.2509, 0.3745], ["Cl", "2a", 0.4575, 0.8558, 0.6054], ["Cl", "2a", 0.4966, 0.6921, 0.3933]], "relaxed_in": "r²SCAN+rVV10", "starting_structure": "a measured one from the Crystallography Open Database"}, "ground_state": {"method": "r²SCAN+rVV10", "program": "dft", "energy_above_hull_meV_per_atom": 174, "magnetic_order": "none"}, "notes_on_the_results": {"notes": ["By Löwdin's projections, Cl1's p orbital along the axis of Vzz holds 1.23 electrons, and the two across it 1.94 each on average; Cl2's p orbital along the axis of Vzz holds 1.24 electrons, and the two across it 1.94 each on average; Cl3's p orbital along the axis of Vzz holds 1.23 electrons, and the two across it 1.94 each on average. These counts move charge from anions to cations, so they compare only between sites with like neighbours, and to about 0.03 electron. In our tests such counts followed large changes of a gradient, but not always those of about 10%.", "Where the asymmetry is near 1, Vzz's sign and axis say little."]}, "run_times": {"this_property": ["r²SCAN+rVV10 single point with electric field gradients (76 atoms, 60 k-points): 55 s on 16 vCPUs (Intel Xeon).", "r²SCAN+rVV10 single point (76 atoms, 60 k-points): 92 s on 16 vCPUs (Intel Xeon).", "Together these used 39 vCPU-minutes."]}}